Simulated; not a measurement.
{"formula": "Pb4Ga4GeS12", "space_group": "P-42_1c", "property": "relaxed structure and ground state", "method": {"name": "optB88-vdW", "program": "VASP 6.6.1", "in_general": "The crystal is relaxed with density functional theory in VASP, a plane-wave PAW code, using optB88-vdW, a nonlocal van der Waals functional, with spin. DFT starts from a learned potential's guess (PET-MAD or PET-OMat) where that lies near the starting structure, and from the starting structure too where the guess goes far. A few collinear magnetic orders are tried wherever a moment survives, and the relaxation keeps the starting symmetry unless such an order lowers it. All this is at 0 K, for perfectly ordered crystals, without zero-point energy, spin–orbit coupling or a Hubbard U. VASP gives the energies, forces and stresses, and our own optimiser moves the atoms and the cell, with the stress corrected for the finite cutoff.", "caveats": ["Spin–orbit coupling, which is left out, may narrow this gap. In our tests on 186 insulators with lead, pooled over methods from PBE and r²SCAN to hybrids and G₀W₀, it took 0.3 eV off the gap in the median, and up to 1.4."]}, "values": {"volume_Å3_per_atom": 24.06, "density_g_per_cm3": 5.14, "formation_energy_eV_per_atom": -0.663, "band_gap_eV": 2.18, "least_direct_gap_eV": 2.29, "magnetic_order": "none"}, "structure": {"cell": {"a": 12.833, "c": 6.137}, "sites": [["Pb", "8e", 0.0096, 0.3168, 0.4158], ["Ga", "8e", 0.1483, 0.7655, 0.9546], ["Ge", "2a", 0, 0, 0], ["S", "8e", 0.018, 0.6414, 0.9566], ["S", "8e", 0.0913, 0.0963, 0.2401], ["S", "8e", 0.1886, 0.797, 0.3149]], "relaxed_in": "optB88-vdW", "starting_structure": "a measured one from the Crystallography Open Database", "before_relaxation": {"space_group": "P-42_1c", "cell": {"a": 12.673, "c": 6.128}, "sites": [["Pb", "8e", 0.0106, 0.3139, 0.4118], ["Ga", "8e", 0.1482, 0.7645, 0.9509], ["Ge", "2a", 0, 0, 0], ["S", "8e", 0.0176, 0.6401, 0.9641], ["S", "8e", 0.0933, 0.0957, 0.2388], ["S", "8e", 0.1912, 0.797, 0.3044]]}}, "measured": ["Measured at an unlisted temperature: a = 12.673 Å and c = 6.128 Å (Chen et al., Inorganic Chemistry, 2013; COD 4335589). The relaxed volume is 2.7% larger. In the measured cell, the relaxed fractional coordinates put every atom within 0.08 Å of its measured place."], "notes_on_the_results": {"notes": ["Relaxed Pb₄Ga₄GeS₁₂: space group P-42_1c, 42 atoms in the primitive cell, 24.06 Å³ per atom, 5.14 g/cm³", "Neighbours: Pb has 7 S at 2.88 to 3.41 Å [1 more S at 3.83 Å]. Ga has 4 S (1 at 2.29 and 3 at 2.31 Å) [GaS₄ tetrahedron, angles 104 to 115°]. Ge has 4 S at 2.25 Å [GeS₄ tetrahedron, angles 98 to 115°]. S1 has 1 Ga at 2.31 Å and 4 Pb at 2.88 to 3.38 Å. S2 has 1 Ge at 2.25 Å, 1 Ga at 2.29 Å (Ge–S–Ga 104°) and 1 Pb at 3.20 Å. S3 has 2 Ga at 2.31 Å (108° apart) and 2 Pb at 3.00 and 3.41 Å. The shortest Pb–Ga distance is 3.57 Å, Ga–Ge 3.57 Å and Ga–Ga 3.73 Å.", "Formation energy: −0.663 eV per atom, from fcc Pb (space group Fm-3m), α-Ga (space group Cmce), Ge (space group Fd-3m) and orthorhombic S₈ (space group Fddd).", "Magnetism: no moments survive from a start with parallel spins.", "Band gap (optB88-vdW): 2.18 eV, indirect, from M to A. The least direct gap is 2.29 eV, at A. Spin–orbit coupling, which is left out, may narrow this gap. In our tests on 186 insulators with lead, pooled over methods from PBE and r²SCAN to hybrids and G₀W₀, it took 0.3 eV off the gap in the median, and up to 1.4."]}, "run_times": {"this_calculation": ["The learned potential PET-MAD, first guess at the structure, which DFT may not use (42 atoms): 26 s on 4 vCPUs (AMD EPYC).", "VASP, optB88-vdW single point, 2 runs (42 atoms): 3.2 min (4 k-points, spin-polarised, light settings) and 13 min (24 k-points) on 32 vCPUs.", "The learned potential PET-OMat, finite-difference Hessian to precondition DFT's relaxation (42 atoms): 13 s on 4 vCPUs (Intel Xeon).", "VASP, optB88-vdW relaxation (42 atoms, 4 k-points, 4 steps): 6.3 min on 32 vCPUs (AMD EPYC).", "VASP, optB88-vdW single point with band energies (42 atoms, 12 k-points, bands at 64 k-points): 28 min on 32 vCPUs (AMD EPYC).", "Together these used 27 vCPU-hours."]}}